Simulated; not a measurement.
{"formula": "Y4Ga2Sn5", "space_group": "P2/m", "property": "optical response and colour of a metal", "method": {"name": "r²SCAN", "program": "dft", "known_error": "In our tests on 21 metals, its reflectance near 633 nm missed the measured one by 4 percentage points in the median, but by 19 to 28 in copper, TiN and AuAl₂, and in an earlier test by 38 in VN."}, "notes": ["The spectrum is that of independent particles, without local fields or spin–orbit coupling. The free electrons' damping isn't calculated, but taken as 0.1 eV. The transitions between bands are smeared by 0.1 eV, and their lifetimes, which would smooth peaks and dips, are left out.", "A reflectance is a flat surface's at normal incidence, and the colour is that of its mirror reflection in daylight. They and ε are means over polarisations. The film is free-standing and has that mean ε, and the sunlight is AM1.5G. The sphere is far smaller than the wavelength, and a value for a range is a mean over photon energy.", "The lowest plasmon is taken as the first energy at which ε₁ rises through zero with an ε₂ under 2, or under 5 if that zero is sharp. The strongest peak of energy loss can lie far higher. Over 8 eV ε₁ often grazes zero, so the plasmon can be many eV wide, and another zero could have counted. Its energy hasn't been tested against measurement."], "structure": {"cell": {"a": 7.369, "b": 4.273, "c": 8.801, "beta": 91.5}, "sites": [["Y", "2m", 0.2641, 0, 0.5983], ["Y", "2m", 0.2784, 0, 0.1371], ["Ga", "2n", 0.4149, 0.5, 0.3775], ["Sn", "1b", 0, 0.5, 0], ["Sn", "2n", 0.0517, 0.5, 0.3406], ["Sn", "2n", 0.375, 0.5, 0.8675]], "relaxed_in": "r²SCAN", "starting_structure": "a calculated one from the Alexandria database"}, "values": {"unscreened_plasma_energy_of_free_electrons_eV": 3.58, "least_unscreened_plasma_energy_over_polarisations_eV": 2.94, "polarisation_of_plasmon_and_onset": "in the direction in which the crystal conducts best", "lowest_plasmon_eV": 13.71, "interband_onset_eV": null, "reflectance_percent": {"450 nm": 55, "550 nm": 55, "633 nm": 57, "650 nm": 58}, "permittivity_at_633_nm": {"ε1": -0.79, "ε2": 23}, "interband_ε2": {"0.5 eV": 38, "0.75 eV": 30, "1 eV": 29, "1.25 eV": 35, "1.5 eV": 34, "2 eV": 22, "3 eV": 15, "5 eV": 7.3}, "plasmonic_quality_−ε1/ε2_at_633_nm": 0.03, "colour_CIELAB": {"L*": 80, "a*": 0, "b*": 0, "C*": 1}, "sunlight_absorbed_by_an_opaque_piece_percent": 42, "daylight_through_a_10_nm_film_percent": 19, "width_of_hyperbolic_range_eV": 0.0, "absorption_of_a_small_sphere_in_water_um2_per_um3": {"400 to 700 nm": 14, "700 to 1350 nm": 3.9}, "mean_interband_ε2_from_800_to_2500_nm": 33}, "ground_state": {"method": "r²SCAN", "program": "dft", "energy_above_hull_meV_per_atom": 34, "magnetic_order": "none"}, "notes_on_the_results": {"notes": ["The free electrons' plasma energy is 3.58 eV (4.3 along c, 3.3 along a and 2.9 along b). The plasmon is given for light polarised in the direction in which the crystal conducts best. That polarisation's ε₁ first rises through zero at 0.92 eV, but with an ε₂ of 40 that is too damped to count as a plasmon. The lowest zero that is sharp, or has little loss, is the plasmon at 13.71 eV.", "Up to 8 eV, the mean ε₂ of the transitions between bands has a local peak of 36 at 1.4 eV. For light polarised in the direction in which the crystal conducts best, the ε₂ of the transitions between bands is already over 1 at 0.3 eV, the lowest energy that is looked at, so no onset is given. A clear window, in which it stays under 1 just above the plasmon, is looked for only where the plasmon lies under 5 eV.", "At 633 nm, by axis, ε is −4.6 + 26i at 12° from c, −2.8 + 19i along b and 5.0 + 24i at 13° from a. Depending on the polarisation, the reflectance runs from 54 to 61%, a contrast of 7 points.", "The absorption of a small sphere of it in water has no strong, clear peak between 0.5 and 5 eV, but rises to 67 μm² per μm³ by 5 eV. The sphere's plasmon needs ε₁ near −3.5 and a small ε₂.", "From 2.72 eV to 4.02 eV, ε₁ is negative for one polarisation and positive for another, and that is the widest of several such stretches. But to count as hyperbolic it has to be larger in size than ε₂ in both, and no such range is 0.05 eV wide. Within that stretch it comes nearest at 3.20 eV, where ε is −7.0 + 16i at 4° from a and 1.5 + 11i along b."]}, "run_times": {"this_property": ["r²SCAN single point with independent-particle optics (11 atoms, 216 k-points, 168 bands, k·p interpolation between the k-points): 68 s on 16 vCPUs (AMD EPYC)."]}}